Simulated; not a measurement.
{"formula": "LaIr5Si2", "space_group": "Immm", "property": "orbital make-up of the electronic states", "method": {"name": "r²SCAN, with Löwdin's projections of the states", "program": "our DFT code", "known_error": "In our tests on 61 crystals, our DFT code and VASP agreed within 0.05 eV on a centre and 1 point on a share nine times in ten, but another choice of orbitals often changes a share by 10 to 60% of itself, and typically moves a centre by 0.1 eV, or by 0.3 for an early metal's d and 0.7 for a metal's p."}, "notes": ["Our DFT code projects the states on free atoms' orbitals, made orthogonal by Löwdin's method, and our own script averages over energy, so counts and shares are approximate.", "A shell's centre is the mean energy of the middle 80% of its filled states, over all its element's atoms, and its marks are the means around their 10% and 90% points. Its count includes its share of the bonds, so a formally empty shell has one too.", "Energies are from the Fermi level, and states are counted down to −12 eV, or −17 for La 5d and Si 3p. A shell may have gaps between its marks, so its centre is a mean and needn't be a level. Weight in a distant band can pull a mark far out, and the centre too.", "Densities of states are of both spins, and are converged to about 5%, except beside narrow peaks and in dips. Those at the Fermi level are averaged over about 0.1 eV, so beside a steep edge they take in its tail.", "The rest of the states lies in shells that aren't named, such as most elements' outer s, or in no orbital, as between the atoms. Most metals' empty p shells aren't projected on, so their neighbours' counts and shares take in part of that weight.", "The d shell of La is wide enough to take in part of the neighbours' states, so its weight in the filled states and at the Fermi level can be too high.", "The f shell of La is empty in the free atom, so its count is mixed in from other states, and its weight in the filled states and at the Fermi level depends much on the projection.", "These states are calculated without spin–orbit coupling, which would split Ir 5d."], "structure": {"cell": {"a": 3.908, "b": 6.881, "c": 9.669}, "sites": [["La", "2a", 0, 0, 0], ["Ir", "2d", 0.5, 0, 0.5], ["Ir", "8l", 0, 0.1978, 0.3526], ["Si", "4j", 0.5, 0, 0.2593]], "relaxed_in": "r²SCAN", "starting_structure": "a calculated one from the Alexandria database"}, "values": {"filled_shells": {"La 5d": {"electrons_per_atom": 2.2, "centre_eV": -3.0, "lower_mark_eV": -7.3, "upper_mark_eV": -0.7}, "La 4f": {"electrons_per_atom": 0.2, "centre_eV": -1.81, "lower_mark_eV": -4.9, "upper_mark_eV": -0.2}, "Ir 5d": {"electrons_per_atom": 8.0, "centre_eV": -3.03, "lower_mark_eV": -5.8, "upper_mark_eV": -0.8}, "Si 3p": {"electrons_per_atom": 2.7, "centre_eV": -4.81, "lower_mark_eV": -7.3, "upper_mark_eV": -1.6}}, "states_at_the_fermi_level_per_eV_per_atom": 0.66, "mean_states_per_eV_per_atom_in_ranges_from_the_fermi_level": {"−1.5 to 0 eV": 0.94, "−0.3 to 0 eV": 0.76, "0 to 0.3 eV": 0.53, "0 to 1.5 eV": 0.38}, "shares_at_the_fermi_level_percent": {"Ir 5d": 72, "Si 3p": 8, "La 5d": 7, "La 4f": 2, "the rest": 11}, "states_at_the_fermi_level_per_eV_per_atom_of_its_element": {"La 5d": 0.37, "La 4f": 0.094, "Ir 5d": 0.76, "Si 3p": 0.21}}, "ground_state": {"method": "r²SCAN", "program": "our DFT code", "energy_above_hull_meV_per_atom": 52, "magnetic_order": "none"}, "notes_on_the_results": {"notes": ["Within 1.5 eV of the Fermi level the density of states, per eV and atom and averaged over about 0.1 eV, is highest (1.22) at −1.30 eV. Within 1.5 eV of the Fermi level it is lowest (0.25) at +1.15 eV."]}, "run_times": {"this_property": ["Our DFT code, r²SCAN single point with density of states (8 atoms, 11×11×11 k-mesh, 19×19×19 k-mesh for the density of states): 48 s on 16 vCPUs (AMD EPYC)."]}}